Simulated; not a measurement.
{"formula": "HgGa2Te4", "space_group": "I-4", "property": "Bader charges", "method": {"name": "r²SCAN+rVV10, with Bader's analysis of the density", "program": "our DFT code", "known_error": "In our tests on over 100 crystals, our DFT code's and VASP's mean charges of an element differed by 0.01 e in the median, and by about 0.3 e at most, in perchlorates, where our DFT code's match a calculation with all the electrons."}, "notes": ["A Bader charge is not an oxidation state: in a salt it's usually smaller, and in an alloy it also counts how the atoms share the space.", "Our own script averages the atoms' charges, and gives any maximum of the density on a bond between two like atoms of a non-metal or metalloid to those atoms.", "The values leave out spin–orbit coupling.", "The remaining notes are on the crystal's structure and ground state.", "Without spin–orbit coupling, a narrow gap in r²SCAN+rVV10 of a compound of Sb, Te, Hg or Tl can be too wide as well as too narrow.", "With spin–orbit coupling a gap in r²SCAN+rVV10 is usually too narrow, so it needn't be nearer the real one than the gap without."], "structure": {"cell": {"a": 6.147, "c": 11.787}, "sites": [["Hg", "2a", 0, 0, 0], ["Ga", "2b", 0, 0, 0.5], ["Ga", "2c", 0, 0.5, 0.25], ["Te", "8g", 0.2223, 0.2491, 0.6392]], "relaxed_in": "r²SCAN+rVV10", "starting_structure": "a calculated one from the Materials Project"}, "values": {"mean_charges_e": {"Hg": 0.14, "Ga": 0.68, "Te": -0.38}, "mean_basin_volumes_Å3": {"Hg": 28.8, "Ga": 18.2, "Te": 39.4}}, "ground_state": {"method": "r²SCAN+rVV10", "program": "our DFT code", "energy_above_hull_meV_per_atom": 0, "magnetic_order": "none"}, "run_times": {"this_property": ["Our DFT code, r²SCAN+rVV10 single point with Bader charges (7 atoms, 200 k-points): 28 s on 4 vCPUs (AMD EPYC)."]}}